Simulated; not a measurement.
{"formula": "Rh3PtZn4", "space_group": "R-3m", "property": "optical response and colour of a metal", "method": {"name": "r²SCAN", "program": "dft", "known_error": "In our tests on 21 metals, its reflectance near 633 nm missed the measured one by 4 percentage points in the median, but by 19 to 28 in copper, TiN and AuAl₂, and in an earlier test by 38 in VN."}, "notes": ["The spectrum is that of independent particles, without local fields or spin–orbit coupling. The free electrons' damping isn't calculated, but taken as 0.1 eV. The transitions between bands are smeared by 0.1 eV, and their lifetimes, which would smooth peaks and dips, are left out.", "A reflectance is a flat surface's at normal incidence, and the colour is that of its mirror reflection in daylight. They and ε are means over polarisations. The film is free-standing and has that mean ε, and the sunlight is AM1.5G. The sphere is far smaller than the wavelength, and a value for a range is a mean over photon energy.", "The lowest plasmon is taken as the first energy at which ε₁ rises through zero with an ε₂ under 2, or under 5 if that zero is sharp. The strongest peak of energy loss can lie far higher. Over 8 eV ε₁ often grazes zero, so the plasmon can be many eV wide, and another zero could have counted. Its energy hasn't been tested against measurement."], "structure": {"cell": {"a": 4.237, "c": 20.781}, "sites": [["Rh", "3a", 0, 0, 0], ["Rh", "6c", 0, 0, 0.2493], ["Pt", "3b", 0, 0, 0.5], ["Zn", "6c", 0, 0, 0.1237], ["Zn", "6c", 0, 0, 0.3738]], "relaxed_in": "r²SCAN", "starting_structure": "a guess, made by putting other elements into another crystal's structure, and relaxing or resizing it with learned potentials"}, "values": {"unscreened_plasma_energy_of_free_electrons_eV": 6.43, "least_unscreened_plasma_energy_over_polarisations_eV": 6.26, "polarisation_of_plasmon_and_onset": "none, as they are those of the mean ε", "lowest_plasmon_eV": 19.26, "interband_onset_eV": null, "reflectance_percent": {"450 nm": 50, "550 nm": 54, "633 nm": 52, "650 nm": 52}, "permittivity_at_633_nm": {"ε1": -1.2, "ε2": 17}, "interband_ε2": {"0.5 eV": 21, "0.75 eV": 16, "1 eV": 15, "1.25 eV": 13, "1.5 eV": 13, "2 eV": 16, "3 eV": 11, "5 eV": 4.8}, "plasmonic_quality_−ε1/ε2_at_633_nm": 0.07, "colour_CIELAB": {"L*": 78, "a*": -2, "b*": 3, "C*": 4}, "sunlight_absorbed_by_an_opaque_piece_percent": 37, "daylight_through_a_10_nm_film_percent": 27, "width_of_hyperbolic_range_eV": 0.0, "absorption_of_a_small_sphere_in_water_um2_per_um3": {"400 to 700 nm": 19, "700 to 1350 nm": 7.3}, "mean_interband_ε2_from_800_to_2500_nm": 15}, "ground_state": {"method": "r²SCAN", "program": "dft", "energy_above_hull_meV_per_atom": 0, "magnetic_order": "none"}, "notes_on_the_results": {"notes": ["The free electrons' plasma energy is 6.43 eV (6.5 across c and 6.3 along c). The mean ε₁ first rises through zero at 4.61 eV, but with an ε₂ of 5.2 that is too damped to count as a plasmon. The lowest zero that is sharp, or has little loss, is the plasmon at 19.26 eV.", "Up to 8 eV, the mean ε₂ of the transitions between bands has local peaks of 17 at 2.1 eV and 7.9 at 5.8 eV. It is already over 1 at 0.3 eV, the lowest energy that is looked at, so no onset is given. A clear window, in which it stays under 1 just above the plasmon, is looked for only where the plasmon lies under 5 eV.", "Between 0.5 and 5 eV, a small sphere of it in water absorbs with its most prominent peak at 4.40 eV, where its cross-section for each volume is 68 μm² per μm³ and ε is −0.83 + 5.5i for the polarisation that absorbs most. The sphere's plasmon needs ε₁ near −3.5 and a small ε₂.", "From 4.53 eV to 4.63 eV, ε₁ is negative for one polarisation and positive for another. But to count as hyperbolic it has to be larger in size than ε₂ in both, and no such range is 0.05 eV wide. Within that stretch it comes nearest at 4.60 eV, where ε is −0.11 + 5.1i across c and 0.13 + 5.4i along c."]}, "run_times": {"this_property": ["r²SCAN single point with independent-particle optics (8 atoms, 500 k-points, 115 bands, k·p interpolation between the k-points): 79 s on 4 vCPUs (AMD EPYC)."]}}